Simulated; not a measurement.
{"formula": "ZnIn2Te3S", "space_group": "P1", "property": "Pockels effect", "method": {"name": "r²SCAN perturbation theory for χ⁽²⁾, the Raman tensors and the Born charges, and r²SCAN+rVV10 finite displacements for the vibrations at Γ, in a clamped cell at 0 K and at low optical frequency", "program": "The DFT code, with our own scripts for combining those by Veithen, Gonze and Ghosez's formula", "known_error": "In our tests on three crystals whose gaps in r²SCAN are under 1.5 eV, CdSe's r was 0.9 times the measured one, GaAs's 1.4 times, and CuCl's had the wrong sign."}, "notes": ["r is in Voigt's notation, with x along a, y along b and z normal to both. Symmetry gives the entries that aren't listed, and all change sign in the inverted crystal.", "Each largest value is over all polarisations of the light and directions of the field. The field's sense, which isn't given, is the one that makes r positive, and its parts' signs follow that.", "A field E changes the refractive index n by −n³rE/2.", "The electrons' and the ions' parts are given for the six largest entries only.", "The values leave out spin–orbit coupling.", "The remaining notes are on the crystal's structure and ground state.", "The gap in r²SCAN+rVV10 is typically 20 to 30% too narrow, by our tests.", "With spin–orbit coupling a gap in r²SCAN+rVV10 is usually too narrow, so it needn't be nearer the real one than the gap without."], "values": {"largest_r_pm_per_V": 7.66, "largest_n3r_pm_per_V": 182, "largest_n3r_over_the_permittivity_along_the_field_pm_per_V": 15.8, "of_the_largest_r": {"light_polarised": "at θ = 57° from z and φ = −41° from x", "field": "at θ = 41° from z and φ = −44° from x", "electrons_part_pm_per_V": 6.22, "ions_part_pm_per_V": 1.44, "clamped_permittivity_along_the_field": 11.5, "vibrations_that_give_most": [{"frequency_cm-1": 90, "part_pm_per_V": 2.0, "kinetic_energy": "60% on Te and 32% on In"}, {"frequency_cm-1": 126, "part_pm_per_V": -0.75, "kinetic_energy": "40% on Te, 26% on S, 19% on In and 15% on Zn"}]}, "r_pm_per_V": {"r63": -5.57, "r52": -5.07, "r41": -4.88, "r53": 1.33, "r13": 1.09, "r31": 0.81, "r22": -0.75, "r32": -0.7, "r33": 0.6, "r23": 0.6, "r11": 0.54, "r51": 0.5, "r21": -0.39, "r43": -0.33, "r62": -0.33, "r42": -0.3, "r12": 0.04, "r61": 0.0}, "electrons_parts_pm_per_V": {"r63": -4.5, "r52": -4.54, "r41": -4.54, "r53": 0.6, "r13": 0.43, "r31": 0.78}, "ions_parts_pm_per_V": {"r63": -1.07, "r52": -0.53, "r41": -0.34, "r53": 0.73, "r13": 0.66, "r31": 0.03}, "refractive_indices_for_light_polarised": {"at θ = 51° from z and φ = −135° from x": 2.743, "at θ = 49° from z and φ = 0° from x": 2.881, "at θ = 66° from z and φ = 113° from x": 2.9}}, "structure": {"cell": {"a": 5.999, "b": 6.02, "c": 7.331, "alpha": 65.91, "beta": 65.92, "gamma": 89.04}, "sites": [["Zn", "1a", 0, 0, 0], ["In", "1a", 0.5282, 0.4681, 0.0057], ["In", "1a", 0.7731, 0.2366, 0.5255], ["Te", "1a", 0.1465, 0.055, 0.2764], ["Te", "1a", 0.3651, 0.8526, 0.7408], ["Te", "1a", 0.611, 0.6349, 0.2794], ["S", "1a", 0.9005, 0.3481, 0.7685]], "relaxed_in": "r²SCAN+rVV10", "starting_structure": "a calculated one from the Open Quantum Materials Database"}, "ground_state": {"method": "r²SCAN+rVV10", "program": "dft", "energy_above_hull_meV_per_atom": 42, "magnetic_order": "none"}, "notes_on_the_results": {"notes": ["The electrons' response keeps r²SCAN's own gap, which is about 1.3 eV on its k-mesh, though a mesh can miss the band edges. The cell is clamped, as above its acoustic resonances, so the part that a piezoelectric strain adds is left out.", "The product n³r is largest for about the same light and field as r.", "The ratio of n³r to the clamped permittivity along the field is largest for about the same light and field as r."]}, "run_times": {"this_property": ["r²SCAN DFPT Raman tensors and χ⁽²⁾ with their ground state (7 atoms, 4×4×4 k-mesh, 648-point k-mesh for the density and further k-points of its own for the field's response): 25 min on 16 vCPUs (Intel Xeon).", "r²SCAN+rVV10 finite-difference Γ-point phonons with their ground state (7 atoms, 150 k-points): 3.5 min on 16 vCPUs (Intel Xeon).", "r²SCAN DFPT permittivity and Born charges with their ground state (7 atoms, 150 k-points, 448-point k-mesh for the density and further k-points of its own for the field's response): 2.1 min on 16 vCPUs (AMD EPYC).", "Together these used 8.1 vCPU-hours."]}}